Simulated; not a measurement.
{"conductor": "NiAl (CsCl type)", "boundary": "Σ3 (112)[1-10] symmetric tilt boundary", "disorientation_deg": 60.0, "guest": "Ru in place of Al", "series": ["The resistance that guests add to the Σ3 (112)[1-10] symmetric tilt boundary of NiAl (CsCl type)", "The resistance that Ru adds to conductors' grain boundaries"], "method": "Landauer transmission at zero bias between two semi-infinite perfect crystals, from plane-wave PAW DFT in our DFT code, in r²SCAN, PBEsol and LAK (the meta-GGA of Lebeda, Aschebrock and Kümmel), all on one structure. The junction's potential comes from a slab of 86 atoms, with about 15 Å or more of each crystal, k-points that span 38 Å or more, a Gaussian smearing of 0.1 eV and no search for lower electronic states. Each crystal's potential comes from a bulk run of its own. The plane waves fade out smoothly around 480 eV in r²SCAN, 360 eV in PBEsol and 570 eV in LAK. The conductance per area, G, is averaged over the electrons' energies at 300 K, with the atoms at rest, and is summed over 876 inequivalent k-points in r²SCAN, which the program refined. With G₁ and G₂ the perfect crystals' ballistic conductances, the specific resistance is 1/G − (1/G₁ + 1/G₂)/2, a formula that takes the arriving electrons' directions to be randomised. 1 fΩ m² is 10⁻¹⁵ Ω m². Those sizes and methods are of the cell with 4.98 guests per nm². The clean boundary has the same cutoffs, in its own repeat.", "structure_found_by": "The clean boundary is flat, ordered and at 0 K. 1,011 trials on interatomic potentials, ranked by the learned potential PET-MAD, proposed its forms, at the crystal's own composition. r²SCAN relaxed the best in a periodic bicrystal, whose boundaries are about 13 Å apart, and this is the lowest that ended soundly, or the simplest that ties with it. It was then set between two perfect crystals at r²SCAN's lattice, which were held at the offset of that bicrystal's grains, and r²SCAN relaxed the 20 Å between them again, in a slab with about 7 Å or more of each. At 1.24 guests per nm², a learned potential proposed the guest's sites, r²SCAN relaxed 5 of them, and the lowest sound one was taken. Each denser cell starts from that site in a smaller repeat, with no new search, so it needn't be the lowest form at its coverage, and whether it would form wasn't calculated. Every cell was relaxed as a bicrystal with guests at one of its two boundaries, whose grains could part and slide, and then between perfect crystals as the clean one was. The guests are an ordered array, and not a random one. The dilute guest had no moment over 0.1 μB, so no cell has spin.", "tests": "On 15 ordered grain boundaries in 11 conductors, 25 Å of each crystal in the slab changed the resistance by at most 0.5%. Relaxing a region about 10 Å thicker around each of those boundaries changed its resistance by at most 2%. As a second code, SIESTA with TBtrans repeated 200 of our smaller ordered boundaries in PBEsol, on the same structures and by the same formula. Of those, 95 had a guest, and 183 were drawn at random. It gave no result on 2 more. Our DFT code's whole resistance differed from SIESTA's by a median 1.3%, and by at most 20%. In seven null tests, in which the guest was the host's own atom in a shaken supercell, the resistance came within 1.5% of the clean boundary's, and our margin for a real change is twice that. Without the refined run, what the guests add in the main method moved by a median 0.2% of the clean boundary's resistance, and by at most 3%, in 51 cells of 19 cases. A null test at copper's coherent twin was then 3.6% off, so without that run the margin is 7% at a boundary that reflects under a tenth.", "lab_check": "We found no usable measurement of what a known amount of an impurity adds to a boundary's resistance. On elemental metals' clean boundaries this method missed its lab check, as in earlier studies, since real polycrystals resisted up to several times as much.", "doubts": ["Some of these results are doubtful; see the notes after them."], "the_dilute_site": {"about": "In r²SCAN, PBEsol and RPBE, on r²SCAN's structures, scaled to each method's lattice, at a fixed length and at 0 K. A negative energy favours the boundary over the guest's lowest such site in the bulk. In 20 tests, twice the area moved such an energy by about 0.04 eV on average (3 to 6% of the mean size), and by 0.2 eV at most. The lab check above isn't of these energies.", "sort": "in place of Al", "distance_from_the_boundary's_plane_A": 1.14, "segregation_energy_eV": {"r²SCAN": -0.54, "PBEsol": -0.49, "RPBE": -0.48}}, "by_coverage": [{"guests_per_nm2": 1.24, "guests'_spacing_along_their_rows_and_between_those_A": [9.5, 8.5], "doubts": ["Some of these results are doubtful; see the notes after them."], "results": {"r²SCAN": {"specific_resistance_fOhm_m2": 0.462, "conductance_per_fOhm_m2": 0.7056, "perfect_crystal's_ballistic_conductance_per_fOhm_m2": 1.05, "percent_of_channels_reflected": 32.6, "program's_estimate_of_the_k_sum's_error_in_the_conductance_percent": 0.8}, "PBEsol": {"specific_resistance_fOhm_m2": 0.449, "conductance_per_fOhm_m2": 0.7131, "perfect_crystal's_ballistic_conductance_per_fOhm_m2": 1.05, "percent_of_channels_reflected": 32.1, "program's_estimate_of_the_k_sum's_error_in_the_conductance_percent": 0.9}, "LAK": {"specific_resistance_fOhm_m2": 0.48, "conductance_per_fOhm_m2": 0.696, "perfect_crystal's_ballistic_conductance_per_fOhm_m2": 1.05, "percent_of_channels_reflected": 33.4, "program's_estimate_of_the_k_sum's_error_in_the_conductance_percent": 0.9}}, "clean_boundary's_specific_resistance_fOhm_m2": {"r²SCAN": 0.291, "PBEsol": 0.281, "LAK": 0.306}, "added_resistance_fOhm_m2": {"r²SCAN": 0.171, "PBEsol": 0.169, "LAK": 0.174}, "added_as_percent_of_the_clean": {"r²SCAN": 59, "PBEsol": 60, "LAK": 57}, "agreement": "All 3 methods with a value have it raise the resistance, by 57% to 60%.", "in_r²SCAN": {"guest's_neighbours_within_1.25_times_its_shortest_bonds_A": {"Al": [2.41, 2.61, 2.61, 2.83, 2.88, 2.88], "Ni": [2.55, 2.56, 2.6, 2.6, 2.61, 2.72, 2.72, 3.05]}, "widening_over_the_clean_boundary_A": -0.01, "grains'_slide_from_the_start_A": 0.25, "largest_change_in_a_distance_under_3.5_A_from_the_start_A": 0.18, "guest's_Bader_charge_e": -1.32}, "notes_on_the_results": {"doubts": ["In r²SCAN and PBEsol and LAK this cell or the clean one lacks the second, refined self-consistent run, so their difference is less sure."]}}, {"guests_per_nm2": 2.49, "guests'_spacing_along_their_rows_and_between_those_A": [6.4, 6.3], "doubts": ["Some of these results are doubtful; see the notes after them."], "results": {"r²SCAN": {"specific_resistance_fOhm_m2": 0.536, "conductance_per_fOhm_m2": 0.6707, "perfect_crystal's_ballistic_conductance_per_fOhm_m2": 1.05, "percent_of_channels_reflected": 35.9, "program's_estimate_of_the_k_sum's_error_in_the_conductance_percent": 0.6}, "PBEsol": {"specific_resistance_fOhm_m2": 0.53, "conductance_per_fOhm_m2": 0.6744, "perfect_crystal's_ballistic_conductance_per_fOhm_m2": 1.05, "percent_of_channels_reflected": 35.7, "program's_estimate_of_the_k_sum's_error_in_the_conductance_percent": 0.6}, "LAK": {"specific_resistance_fOhm_m2": 0.541, "conductance_per_fOhm_m2": 0.6674, "perfect_crystal's_ballistic_conductance_per_fOhm_m2": 1.04, "percent_of_channels_reflected": 36.1, "program's_estimate_of_the_k_sum's_error_in_the_conductance_percent": 0.7}}, "clean_boundary's_specific_resistance_fOhm_m2": {"r²SCAN": 0.291, "PBEsol": 0.281, "LAK": 0.306}, "added_resistance_fOhm_m2": {"r²SCAN": 0.245, "PBEsol": 0.249, "LAK": 0.235}, "added_as_percent_of_the_clean": {"r²SCAN": 84, "PBEsol": 89, "LAK": 77}, "agreement": "All 3 methods with a value have it raise the resistance, by 77% to 89%.", "in_r²SCAN": {"guest's_neighbours_within_1.25_times_its_shortest_bonds_A": {"Al": [2.43, 2.56, 2.56, 2.74, 2.74, 2.95], "Ni": [2.56, 2.57, 2.61, 2.64, 2.64, 2.74, 2.74, 3.01]}, "widening_over_the_clean_boundary_A": 0.0, "grains'_slide_from_the_start_A": 0.66, "largest_change_in_a_distance_under_3.5_A_from_the_start_A": 0.4, "guest's_Bader_charge_e": -1.5}, "notes_on_the_results": {"doubts": ["From its start at the searched site the grains slid by 0.7 Å, and neighbours' distances changed by up to 0.4 Å. So the boundary has changed its form, and the added resistance includes that.", "In r²SCAN and PBEsol and LAK this cell or the clean one lacks the second, refined self-consistent run, so their difference is less sure."]}}, {"guests_per_nm2": 4.98, "guests'_spacing_along_their_rows_and_between_those_A": [4.0, 5.0], "doubts": ["Some of these results are doubtful; see the notes after them."], "results": {"r²SCAN": {"specific_resistance_fOhm_m2": 1.02, "conductance_per_fOhm_m2": 0.5056, "perfect_crystal's_ballistic_conductance_per_fOhm_m2": 1.05, "percent_of_channels_reflected": 51.7, "program's_estimate_of_the_k_sum's_error_in_the_conductance_percent": 0.6}, "PBEsol": {"specific_resistance_fOhm_m2": 1.0, "conductance_per_fOhm_m2": 0.511, "perfect_crystal's_ballistic_conductance_per_fOhm_m2": 1.05, "percent_of_channels_reflected": 51.3, "program's_estimate_of_the_k_sum's_error_in_the_conductance_percent": 0.6}, "LAK": {"specific_resistance_fOhm_m2": 1.04, "conductance_per_fOhm_m2": 0.5011, "perfect_crystal's_ballistic_conductance_per_fOhm_m2": 1.05, "percent_of_channels_reflected": 52.1, "program's_estimate_of_the_k_sum's_error_in_the_conductance_percent": 0.7}}, "clean_boundary's_specific_resistance_fOhm_m2": {"r²SCAN": 0.291, "PBEsol": 0.281, "LAK": 0.306}, "added_resistance_fOhm_m2": {"r²SCAN": 0.732, "PBEsol": 0.724, "LAK": 0.734}, "added_as_percent_of_the_clean": {"r²SCAN": 252, "PBEsol": 258, "LAK": 240}, "agreement": "All 3 methods with a value have it raise the resistance, by 240% to 258%.", "in_r²SCAN": {"guest's_neighbours_within_1.25_times_its_shortest_bonds_A": {"Al": [2.45, 2.5, 2.5, 2.68, 2.68], "Ni": [2.47, 2.49, 2.56, 2.72, 2.72, 2.82, 2.82, 2.9]}, "widening_over_the_clean_boundary_A": -0.01, "grains'_slide_from_the_start_A": 1.08, "largest_change_in_a_distance_under_3.5_A_from_the_start_A": 0.53, "guest's_Bader_charge_e": -1.65}, "notes_on_the_results": {"doubts": ["From its start at the searched site the grains slid by 1.1 Å, and neighbours' distances changed by up to 0.5 Å. So the boundary has changed its form, and the added resistance includes that.", "In r²SCAN and PBEsol and LAK this cell or the clean one lacks the second, refined self-consistent run, so their difference is less sure."]}}], "the_boundary": {"about": "In r²SCAN, for the clean boundary in the periodic bicrystal. A bond joins unlike atoms within 3.1 Å. An atom is disturbed if its neighbours lie, as a root mean square, over a tenth of the shortest bond from their places in either grain.", "lattice_constants_A": [2.864, 2.864, 2.864], "energy_J_m2": 0.427, "excess_volume_A3_per_A2": 0.12, "repeat's_area_A2": 20.1, "the_boundary's_plane_is": "a mirror", "disturbed_atoms_per_nm2": 29.9, "net_bonds_missing_per_nm2": 10.0, "shortest_distances_A": {"bicrystal": {"Al–Al": 2.61, "Al–Ni": 2.43, "Ni–Ni": 2.52}, "bulk": {"Al–Al": 2.86, "Al–Ni": 2.48, "Ni–Ni": 2.86}}}, "structure_at_4.98_guests_per_nm2": {"guest's_place_among_the_atoms_between_counted_from_0": 15, "repeat_in_the_plane_A": [[4.05, 0.0, 0.0], [0.0, 4.9602, 0.0]], "lower_crystal": {"fills_the_heights_below_A": 2.976, "vectors_A": [[4.05, 0.0, 0.0], [0.0, 4.9602, 0.0], [-2.025, 1.6534, 1.1691]], "atoms_A": [["Ni", 1.013, 3.306, 3.561], ["Al", 1.013, 4.133, 5.899]]}, "atoms_between_A": [["Al", 1.013, 0.816, 3.562], ["Ni", 1.013, 3.297, 3.565], ["Al", 3.038, 2.466, 4.736], ["Ni", 3.038, -0.014, 4.73], ["Al", 1.013, 4.117, 5.907], ["Ni", 1.013, 1.624, 5.904], ["Ni", 3.038, 3.287, 7.064], ["Al", 3.038, 0.801, 7.073], ["Al", 1.013, 2.47, 8.225], ["Ni", 1.013, -0.003, 8.27], ["Ni", 3.038, 1.643, 9.36], ["Al", 3.038, 4.106, 9.427], ["Ni", 1.013, 3.358, 10.495], ["Al", 1.013, 0.878, 10.685], ["Ni", 3.038, 4.642, 11.757], ["Ru", 3.038, 2.171, 11.87], ["Al", 1.013, 3.182, 12.937], ["Ni", 1.013, 0.639, 13.094], ["Ni", 3.038, 3.91, 14.188], ["Al", 3.038, 1.399, 14.195], ["Ni", 1.013, 2.259, 15.344], ["Al", 1.013, 4.722, 15.373], ["Ni", 3.038, 0.572, 16.514], ["Al", 3.038, 3.063, 16.518], ["Al", 1.013, 1.414, 17.687], ["Ni", 1.013, 3.889, 17.699], ["Ni", 3.038, 2.241, 18.854], ["Al", 3.038, 4.72, 18.86], ["Al", 1.013, 3.066, 20.032], ["Ni", 1.013, 0.588, 20.031], ["Al", 3.038, 1.419, 21.193], ["Ni", 3.038, 3.902, 21.21], ["Al", 1.013, 4.718, 22.368], ["Ni", 1.013, 2.235, 22.366]], "upper_crystal": {"fills_the_heights_above_A": 22.951, "vectors_A": [[-4.05, 0.0, 0.0], [0.0, -4.9602, 0.0], [2.025, -1.6534, 1.1691]], "atoms_A": [["Ni", 1.013, 3.888, 17.69], ["Al", 1.013, 3.062, 20.029]]}}, "notes_on_the_results": {"doubts": ["The dilute search set a lower form aside, since the host changed in it or the guest left."]}, "run_times": ["r²SCAN relaxation between two leads, in our DFT code (58 atoms): 12 s on one H200.", "r²SCAN relaxation of a bicrystal and its third vector, in our DFT code, 2 runs (88 to 176 atoms): 70 to 194 s each on 32 vCPUs (AMD EPYC).", "r²SCAN relaxation of a bicrystal and its third vector, in our DFT code, 2 runs (88 to 176 atoms): 11 s each on one H200.", "r²SCAN relaxation between two leads, in our DFT code, 3 runs (58 to 232 atoms): 41 to 180 s each on 32 vCPUs (AMD EPYC).", "r²SCAN transmission in our DFT code, 3 runs (86 to 344 atoms): 40 to 196 s each on one H100.", "PBEsol transmission in our DFT code, 2 runs (172 to 344 atoms): 131 to 144 s each on one H100.", "LAK transmission in our DFT code, 2 runs (172 to 344 atoms): 130 to 237 s each on one H100.", "PBEsol transmission in our DFT code, 2 runs (86 atoms): 308 to 1,078 s each on 32 vCPUs (AMD EPYC, Intel Xeon).", "LAK transmission in our DFT code, 2 runs (86 atoms): 248 to 508 s each on 32 vCPUs (AMD EPYC, Intel Xeon).", "r²SCAN relaxation of a bicrystal and its third vector, in our DFT code, 2 runs (44 atoms): 21 to 59 s each on 16 vCPUs (AMD EPYC).", "r²SCAN transmission in our DFT code (86 atoms): 1,034 s on 32 vCPUs (Intel Xeon)."]}